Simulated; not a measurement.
{"formula": "SrPd3", "space_group": "R-3m", "property": "relaxed structure and formation energy", "method": {"name": "r²SCAN", "program": "dft", "known_error": "On alloys and other crystals with few anions or none in our tests, it missed measured formation enthalpies by 0.05 eV per atom and volumes by 1.5% on average. Its competing phases and elements may have used any of our builds. Put on one zero, their energies agreed within 0.13 meV per atom in nine of ten, but about one magnetic run in fifty ended in another state."}, "notes": ["A learned potential took the relaxation's first steps, and DFT finished it. No distortion of lower symmetry was looked for, except any that an order of spins or orbitals brings, so the crystal may be unstable against one.", "The hull is built from a list of measured and predicted phases of these elements, in the same method. Most of those were relaxed by a learned potential and then loosely by DFT, which in a few left the potential's cell as it was.", "In our tests the cohesive energies of 22 transition metals missed by 0.4 eV per atom on average, and a compound carries its elements' errors in proportion.", "The states at the Fermi level are averaged over about 0.1 eV.", "A label such as Sr1 counts that element's sites, in the structure's order.", "This is the lowest state found from eight collinear starts."], "structure": {"cell": {"a": 5.461, "c": 26.957}, "sites": [["Sr", "3a", 0, 0, 0], ["Sr", "6c", 0, 0, 0.1397], ["Pd", "3b", 0, 0, 0.5], ["Pd", "6c", 0, 0, 0.3326], ["Pd", "18h", 0.1662, 0.8338, 0.2502]], "relaxed_in": "r²SCAN", "before_relaxation": {"source": "a calculated one from the Alexandria database", "space_group": "R-3m", "cell": {"a": 5.524, "c": 27.153}, "sites": [["Sr", "3a", 0, 0, 0], ["Sr", "6c", 0, 0, 0.1397], ["Pd", "3b", 0, 0, 0.5], ["Pd", "6c", 0, 0, 0.3326], ["Pd", "18h", 0.166, 0.834, 0.2501]]}}, "values": {"formation_energy_eV_per_atom": -0.54, "energy_above_hull_meV_per_atom": 0, "cohesive_energy_eV_per_atom": 4.06, "band_gap_eV": 0.0, "states_at_fermi_level_per_eV_per_atom": 0.82, "unenhanced_sommerfeld_coefficient_mJ_per_K2_per_mol_of_atoms": 1.93, "density_g_per_cm3": 8.73, "volume_Å3_per_atom": 19.34, "magnetic_order": "none", "dimensions_of_bonding": 3, "is_polar": false, "nearest_neighbours_Å": {"Pd–Pd": 2.72, "Sr–Pd": 3.13}, "neighbours": {"Sr1": "18 Pd (6 at 3.15 and 12 at 3.53 Å) and 2 Sr at 3.77 Å", "Sr2": "12 Pd (6 at 3.13, 3 at 3.24 and 3 at 3.37 Å) and 4 Sr (3 at 3.47 and 1 at 3.77 Å)", "Pd1": "6 Pd at 2.75 Å and 6 Sr at 3.24 Å [icosahedron]", "Pd2": "9 Pd (3 at 2.72, 3 at 2.76 and 3 at 3.15 Å) and 3 Sr at 3.15 Å", "Pd3": "7 Pd at 2.72 to 2.76 Å and 5 Sr (2 at 3.13, 1 at 3.37 and 2 at 3.53 Å) [icosahedron]"}, "lowest_mixture_of_other_formulas": [{"formula": "Sr2Pd7", "space_group": "R-3m", "share_of_atoms": 0.75, "formation_energy_eV_per_atom": -0.489, "structure_is_from": "Alexandria"}, {"formula": "SrPd2", "space_group": "Fd-3m", "share_of_atoms": 0.25, "formation_energy_eV_per_atom": -0.661, "structure_is_from": "the Materials Project"}], "energy_above_that_mixture_meV_per_atom": -8}, "notes_on_the_results": {"notes": ["The formation energy is relative to fcc Sr (ferromagnetic in r²SCAN, unlike the real metal; the moments lower that metal by about 8 meV per Sr atom) and fcc Pd (ferromagnetic in r²SCAN, unlike the real metal; the moments lower that metal by about 10 meV per Pd atom).", "Learned potentials relaxed some other structures of this formula and put them higher, and DFT didn't calculate them. The nearest is in space group P6_3/mmc, and is estimated to lie about 190 meV per atom higher.", "The relaxed crystal is itself among the listed phases, one from Alexandria."]}, "run_times": {"relaxation_and_ground_state": ["The learned potential PET-MAD, first guess at the structure, which DFT may not use (12 atoms): 10 s on 4 vCPUs (Intel Xeon).", "r²SCAN single point, 10 runs (12 atoms): from 10 s (196 k-points, light settings) to 41 s (196 k-points, spin-polarised, light settings) on 4 vCPUs, summing to 3.6 min.", "r²SCAN single point, 6 runs (12 atoms, spin-polarised): from 18 s to 33 s (both of those: 196 k-points, light settings) on 16 vCPUs (AMD EPYC), summing to 2.5 min.", "r²SCAN relaxation, 2 runs (12 atoms, 5 steps): 11 s (196 k-points) and 15 s (500 k-points) on 16 vCPUs (AMD EPYC).", "r²SCAN single point with band energies (12 atoms, 196 k-points, bands at 98 k-points): 15 s on 16 vCPUs (AMD EPYC).", "Together these used 67 vCPU-minutes."]}}